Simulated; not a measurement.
{"formula": "BAsO4", "space_group": "I-4", "property": "point defect", "of": {"defect": "interstitial B"}, "method": {"name": "DD-RSH-CAM supercell at one k-point, with the atoms held where r²SCAN left them after a search in PBEsol, and corrected for its size", "program": "VASP 6.6.1, with our DFT code for the band gap and the permittivities, and pydefect 0.10.1 for the correction"}, "notes": ["In our tests on nine oxides of Zn, Cd or main-group metals, DD-RSH-CAM's gap was always wider than the measured one, by 0.7 eV on average. So this gap may be too wide, and levels may lie nearer one edge or both than is given.", "The remaining notes are on the crystal's structure and ground state.", "The gap in r²SCAN is typically 20 to 30% too narrow, by our tests."], "caution": "Some of these results are doubtful; see the notes after them.", "structure": {"cell": {"a": 4.486, "c": 6.813}, "sites": [["B", "2a", 0, 0, 0], ["As", "2c", 0, 0.5, 0.25], ["O", "8g", 0.1579, 0.2246, 0.1175]], "relaxed_in": "r²SCAN", "starting_structure": "a measured one from the Crystallography Open Database"}, "values": {"host_band_gap_eV": 9.54, "stable_charges": [3, 1, 0, -1], "further_charges_may_be_stable": true, "transition_levels": [{"charges": "+3/+1", "above_valence_band_eV": 3.45, "below_conduction_band_eV": 6.08}, {"charges": "+1/0", "above_valence_band_eV": 6.24, "below_conduction_band_eV": 3.3}, {"charges": "0/-1", "above_valence_band_eV": 6.77, "below_conduction_band_eV": 2.77}]}, "ground_state": {"method": "r²SCAN", "program": "our DFT code", "energy_above_hull_meV_per_atom": 0, "magnetic_order": "none"}, "notes_on_the_results": {"notes": ["Charges from +3 to −1 were calculated, in a supercell of 78 atoms whose images lie 10.0 Å apart. There, at one mean-value k-point, away from Γ, VASP relaxed about 34 defect structures with PBEsol, and then, with r²SCAN, the best at each charge that the defect held. A relaxation stops, often at its first step in the second functional, once it is predicted to gain under 4 meV more in the first or 8 meV in the second, and that gain is counted. One that runs out of steps may have up to 50 meV left. The size correction (after Kumagai and Oba) uses a static permittivity of 5.1 to 6.0 by axis.", "VASP then ran DD-RSH-CAM on five of the defect's structures and on the perfect cell, with the atoms held. Those are the states that were stable in r²SCAN or might become so, and the hybrid hasn't tested any other charge. The valence-band top is the perfect cell's highest level, moved by r²SCAN's step from its k-point to the true top, and the gap of 9.5 eV is DD-RSH-CAM's by our DFT code. DD-RSH-CAM's share of exact exchange falls from 100% at short range to 35% at long range, which is the inverse of the crystal's electronic permittivity, and is half way between at 0.3 Å.", "As the Fermi level rises through the gap, the defect's charge goes from +3 to +1, then 0, then −1. (+3/+1) lies 3.45 eV above the valence-band top and 6.08 eV below the conduction-band bottom. It takes more than one electron at once (negative U), and there the charge +2 lies 1.43 eV higher. (+1/0) lies 6.24 eV above the valence-band top and 3.30 eV below the conduction-band bottom. (0/−1) lies 6.77 eV above the valence-band top and 2.77 eV below the conduction-band bottom.", "At a charge of +3, it has 4 O at 1.51 Å, and 4 O atoms have moved 0.7 Å towards it. At a charge of +1, it has 3 O at 1.29 to 1.44 Å, and one As atom has moved 1.7 Å away from it. At a charge of 0, with one unpaired electron and 74% of the atoms' spin on one As, it has 3 O at 1.32 to 1.43 Å, and one As atom has moved 2.0 Å away from it. At a charge of −1, it has 2 O at 1.35 Å, and one As atom has moved 1.5 Å away from it.", "At a charge of +1, DD-RSH-CAM leaves a force of 1.3 eV/Å, net of any in the perfect cell, on an atom, so that state might gain up to some tenths of an eV by relaxing.", "Each charge's spin was chosen at a k-point that splits degenerate levels, and in PBEsol unless another came close there, so a higher one may be the true one. Only its likeliest places were calculated, so a lower one may have been missed. At a charge of 0 it has pushed one As so far that it may have taken that atom's site, and left that atom as the interstitial. The two may then cost less apart. Only the nearest neighbours are listed, so longer bonds may be left out.", "The search started with this B in the crystal's open spaces, in a bond, and sharing a site with an atom of each element, though the outermost charges may have begun only in the open spaces. Where that left a charge with several likely forms, r²SCAN relaxed each, and chose among them. A lower form that none of the starts leads to isn't ruled out.", "The remaining notes are on the crystal's structure and ground state.", "An estimate puts this formula's other structure higher. It rests on a stored DFT result in our DFT code's r²SCAN+rVV10, shifted by a fit to the scale of our DFT code's r²SCAN. Only the shift depends on a structure that a learned potential relaxed."], "on_the_method": {"known_error": "This sort of defect wasn't checked systematically, but donors' levels deeper than 0.1 eV were 0.4 eV from measured ones on average, and anion vacancies' 0.2 eV."}}, "run_times": {"this_property": ["Our DFT code, r²SCAN DFPT permittivity and Born charges with their ground state (6 atoms, 5×5×5 k-mesh, further k-points of its own for the field's response): 7 s on 4 vCPUs (AMD EPYC).", "Our DFT code, RPA@r²SCAN dielectric matrix at one q-point with its ground state (6 atoms, 2×2×2 k-mesh, 615 empty bands, 150 eV screening cutoff): 6 s on 4 vCPUs (Intel Xeon).", "Our DFT code, DD-RSH-CAM single point (6 atoms, 75 k-points): 5 s on 16 vCPUs (AMD EPYC).", "Our DFT code, DD-RSH-CAM's screened stand-in single point with band energies (6 atoms, 75 k-points, bands at 2 k-points): 11 s on 16 vCPUs (Intel Xeon).", "Our DFT code, r²SCAN single point (6 atoms, 5×5×5 k-mesh): 4 s on 4 vCPUs (Intel Xeon 6975P-C).", "Our DFT code, HSE06 single point with band energies (6 atoms, 75 k-points, bands at 2 k-points): 12 s on 16 vCPUs (Intel Xeon).", "Our DFT code, r²SCAN single point with band energies (6 atoms, 7×7×7 k-mesh, bands at 4 k-points): 6 s on 4 vCPUs (Intel Xeon).", "Our DFT code, r²SCAN DFPT Γ-point phonons, permittivity and Born charges with their ground state (6 atoms, 5×5×5 k-mesh, further k-points of its own for the field's response): 17 s on 4 vCPUs (AMD EPYC).", "pydefect, finite-size charge corrections, 41 runs: 1 to 5 s each on 4 vCPUs, summing to 1.9 min.", "Its runs, timed or not, include those on the perfect crystal, and the semilocal search for the defect's structures."]}}